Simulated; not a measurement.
{"formula": "Cr5P3", "space_group": "P6_3/mcm", "property": "magnetic moments under pressure", "method": {"name": "r²SCAN, from cells of slightly less and more volume with the shape and atoms relaxed, at 0 K", "program": "dft", "known_error": "In our tests of r²SCAN on three strongly magnetic metals, the net moment's fall with pressure was within 12% of the measured one in two of them, but three times too small in YFe₂, and in 29 crystals whose d ln m/d ln V was 1 or more, another meta-GGA found no magnetic order in half, and typically differed by a factor of two in the rest."}, "notes": ["r²SCAN can give V, Cr or Mn moments that are too large, or that the real metal lacks, and may then make it far too soft. In one test, on ten metals in which a third or more of the atoms were of those elements and had at least 1 μB, three bulk moduli were 24 to 43% below the measured ones, and the rest within 18%.", "The remaining notes are on the crystal's structure and ground state.", "r²SCAN puts the magnetic metals Cr, Fe and Co too low in energy beside many of their compounds, so one that has been made can seem unstable, most of all where that element is among its competing phases.", "r²SCAN can give a metal moments that are too large, or that the real one lacks, and can choose the wrong order."], "caution": "The crystal's structure or ground state is in some doubt; see the notes after the results.", "values": {"log_moment_slope_with_log_volume": 3.34, "hydrostatic_bulk_modulus_GPa": 115}, "structure": {"cell": {"a": 6.751, "c": 4.824}, "sites": [["Cr", "4d", "1/3", "2/3", 0], ["Cr", "6g", 0.2511, 0, 0.25], ["P", "6g", 0.6113, 0, 0.25]], "relaxed_in": "r²SCAN", "starting_structure": "a calculated one from the Alexandria database"}, "ground_state": {"method": "r²SCAN", "program": "dft", "energy_above_hull_meV_per_atom": 103, "magnetic_order": "antiferromagnetic"}, "notes_on_the_results": {"notes": ["With 2% less and more volume (steps of 0.02 in ln V), and the shape and atoms relaxed, in the same magnetic order, the pressure changes by +2.52 and −2.07 GPa, which is a bulk modulus of 115 GPa. Each 1% of volume changes a by 0.24% and c by 0.52%.", "The integral of the spin density's size, which is 1.17 μB per atom, changes by −6.73% when squeezed and by +6.62% when stretched, so d ln m/d ln V is 3.34.", "The remaining notes are on the crystal's structure and ground state.", "In its magnetic order, a distortion strains the crystal by up to 0.4% and shifts atoms by up to 0.03 Å, which is averaged out in the structure that is given."]}, "run_times": {"this_property": ["r²SCAN relaxation in a fixed cell, 8 runs (32 atoms, 240 k-points, spin-polarised): from 71 s (2 steps) to 2.9 min (4 steps) on 16 vCPUs (Intel Xeon), summing to 16 min."]}}